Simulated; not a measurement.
{"formula": "HfZr2Ni2Rh2As4", "space_group": "Pm", "property": "plasma frequency and Fermi velocity", "method": {"name": "r²SCAN", "program": "The DFT code and BoltzTraP2 26.3.1", "known_error": "In our tests on 28 metals, its plasma frequencies missed the measured ones by 13% in the median and were mostly too high, most of all in the magnets Fe and FeSn, at 1.7 and 2.6 times the measured."}, "notes": ["BoltzTraP2 interpolated the bands from 310 irreducible k-points. The sums over the Fermi surface are at 300 K, without spin–orbit coupling. The plasma frequency is Drude's, unscreened. All electrons are taken to have one mean free path λ, which isn't calculated. Correlations that make electrons heavier are left out."], "values": {"plasma_frequency_eV": 2.02, "rms_fermi_velocity_1e5_m_per_s": 1.9, "resistivity_times_mean_free_path_1e-16_ohm_m2": 25.1, "lowest_plasma_frequency_eV": 1.39, "highest_plasma_frequency_eV": 2.45, "resistivity_times_mean_free_path_along_best_axis_1e-16_ohm_m2": 18.5, "resistivity_times_mean_free_path_along_worst_axis_1e-16_ohm_m2": 50.4}, "structure": {"cell": {"a": 6.501, "b": 3.856, "c": 7.339, "beta": 90.58}, "sites": [["Hf", "1a", 0, 0, 0], ["Zr", "1b", 0.0631, 0.5, 0.632], ["Zr", "1b", 0.5436, 0.5, 0.4829], ["Ni", "1a", 0.8881, 0, 0.3703], ["Ni", "1b", 0.1508, 0.5, 0.2558], ["Rh", "1a", 0.3587, 0, 0.7469], ["Rh", "1b", 0.6867, 0.5, 0.8742], ["As", "1a", 0.2635, 0, 0.4064], ["As", "1a", 0.762, 0, 0.6795], ["As", "1b", 0.3088, 0.5, 0.9612], ["As", "1b", 0.7848, 0.5, 0.1971]], "relaxed_in": "r²SCAN", "starting_structure": "a calculated one from the Open Quantum Materials Database"}, "ground_state": {"method": "r²SCAN", "program": "dft", "energy_above_hull_meV_per_atom": 73, "magnetic_order": "none"}, "notes_on_the_results": {"notes": ["The plasma frequency is 2.45 eV along b, 2.09 at 12° from a and 1.39 at 12° from the normal to the ab plane, with a root mean square of 2.02. On their own k-mesh, these sums have 0.73 states per eV and atom at the Fermi level.", "The resistivity times λ is 18.5 × 10⁻¹⁶ Ω m² along b, 22.0 at 21° from a and 50.4 at 20° from [101], with a harmonic mean of 25.1."]}, "run_times": {"this_property": ["r²SCAN single point with band energies, 3 runs (11 atoms, 240 k-points): from 21 s (bands at 120 k-points) to 61 s (bands at 320 k-points) on 16 vCPUs (Intel Xeon), summing to 2.1 min.", "BoltzTraP2, band interpolation and Boltzmann transport, 2 runs (11 atoms, 5 bands): 4 s (120 irreducible k-points) and 4 s (310 irreducible k-points) on 4 vCPUs (Intel Xeon).", "Together these used 35 vCPU-minutes."]}}